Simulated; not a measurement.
{"formula": "KZnP", "space_group": "P6_3/mmc", "property": "barrier to an ion's migration", "of": {"ion": "P", "charge": -3, "mechanism": "vacancy", "path": "the easiest"}, "method": {"name": "HSE06 in a supercell, on paths from nudged elastic bands in the learned potential PET-MAD", "program": "The DFT code, with UPET 0.3.1 and ASE 3.30 for the paths", "known_error": "In our tests on 21 barriers of charged defects in insulators, nearly all of them vacancies, HSE06 missed the measured one by 0.16 eV on average and was too low in 17, where r²SCAN missed by 0.13 eV; none of those had a charge of over 2, for which supercells err more."}, "notes": ["The barrier is the least energy, above the lowest form of one isolated vacancy, at which the hops that were found join into an endless path. The energy to make the vacancy, its binding to other defects, and zero-point motion are left out.", "The potential's own figures come from structures that the learned potential PET-MAD relaxed and DFT didn't. The potential was trained on r²SCAN, and has no notion of charge.", "HSE06 samples the supercell's whole zone with one special k-point.", "The search follows a limited number of forms and hops, and can miss a lower path.", "Fixed settings of the search for hops, unless a run says otherwise: BFGS relaxes the defect's forms to 0.015 eV/Å or for 150 steps, whichever comes first. Each hop is first relaxed halfway along, in up to 5 of the roomiest ways past the atoms in between. Only hops that may bear on a barrier, and a few more, get a band, by one of those ways. Another way gets one only if its middle lies below that band's top, so a lower way can be missed. A band starts with 5 to 9 images between its ends, and has springs of 1 eV/Å² and the improved tangent. FIRE moves it to 0.3 eV/Å or for 25 steps, and then, with its top image climbing and looser limits for the others, to 0.04 eV/Å or for 80 steps. A band that passes a resting place is split there. A top image that hasn't settled is then moved on its own, by BFGS. A hop is given up if its ends relax to other places, if over 0.12 eV/Å is left on its top image, or if an atom jumps over 2.2 Å between images. In a larger cell BFGS relaxes each form and saddle to 0.01 eV/Å or for 110 steps, with a saddle kept from moving along its unstable mode, or along its band if none is found. It counts as lost there if its fastest atom's distance to one of its 4 nearest neighbours changes by over 0.3 Å. Any band still running 120 minutes into the search is stopped, and so is any relaxation at 180 minutes.", "Fixed settings of the denser bands in PET-MAD: up to 12 hops that still have no saddle, and may decide the easiest path or the barrier that was asked for, get such bands from two starts, and keep the lower. Those have 7 to 35 images between their ends, whatever number the run has set, and springs of 5 eV/Å². FIRE moves them whole for up to 250 steps, and only then do their top images climb, by BFGS. They are given up 220 minutes into the search, and in this potential the search's other two limits on time are 180 minutes longer than usual.", "Fixed settings of DFT's correction of a hop: it takes up to 10 quasi-Newton steps, which start from the potential's force constants and move no atom over 0.2 Å. They end once the next is predicted to change the energy by under 0.02 eV, or 0.06 after the last that is allowed, and that change is added. A saddle whose first forces reach 0.15 eV/Å (rms) is also tested by a step off it, if any step is left. HSE06 takes its own such steps after the semilocal functional's, from that one's geometry and force constants wherever it has settled the cell.", "The remaining notes are on the crystal's structure and ground state.", "The gap in r²SCAN is typically 20 to 30% too narrow, by our tests."], "caution": "Some of these results are doubtful; see the notes after them.", "values": {"barrier_eV": 1.78, "path_crosses_the_crystal": "in the ab plane", "hops_calculated_in_DFT": [{"between": "two P sites", "length_Å": 4.06, "direction": "along a", "saddle_above_the_lowest_form_eV": 1.78}], "neighbours_of_the_moving_ion": {"at_the_limiting_saddle": "2 Zn at 2.17 to 2.32 Å and 2 K at 3.03 Å", "nearest_other_atom_there": "Zn at 3.08 Å", "nearest_Zn_there_had_they_not_moved": "1.80 to 2.34 Å", "nearest_Zn_when_it_is_on_its_lattice_site": "3 at 2.34 Å"}, "by_the_learned_potential_alone": {"barrier_without_size_correction_eV": 2.38, "energies_along_the_limiting_hop_without_size_correction_eV": [0.0, 0.23, 1.79, 2.38, 2.37, 2.38, 1.68, 0.22, 0.0], "limiting_hop_bows_by_Å": 0.6}}, "structure": {"cell": {"a": 4.061, "c": 10.148}, "sites": [["K", "2a", 0, 0, 0], ["Zn", "2c", "1/3", "2/3", 0.25], ["P", "2d", "1/3", "2/3", 0.75]], "relaxed_in": "r²SCAN", "starting_structure": "a measured one from the Crystallography Open Database"}, "ground_state": {"method": "r²SCAN", "program": "dft", "energy_above_hull_meV_per_atom": 0, "magnetic_order": "none"}, "notes_on_the_results": {"notes": ["The supercell has 54 atoms and repeats every 12.2 Å, with the crystal's lattice held. The vacancy is made by removing P³⁻, against a uniform background charge, so no polaron goes with it. A real vacancy may take a lower charge than that. The lattice is r²SCAN's, and HSE06's own could give another barrier. The potential has no notion of charge, so its own energies may be those of another charge.", "The barrier isn't corrected for the strain between the defect and its periodic copies, which is often worth 0.1 eV. The potential's correction, from a cell of 324 atoms (21.2 Å), wasn't applied, since the potential misses HSE06's energy for a form or saddle here by over 0.2 eV. By a sum over point charges, the charge's interaction with its copies makes the barrier too high by about 1.6 eV divided by the static permittivity, which wasn't calculated.", "For comparison, r²SCAN by the DFT code puts the limiting saddle 1.83 eV above the same form of the vacancy, in the same supercell, where HSE06 has 1.78.", "On the vacancy as r²SCAN had relaxed it, HSE06 found forces of 0.07 eV/Å (rms), and took 1 step, which moved atoms by up to 0.08 Å. On the saddle as r²SCAN had relaxed it, HSE06 found forces of 0.06 eV/Å (rms), and took 1 step, which moved atoms by up to 0.11 Å.", "Of 2 candidate hops, the potential has a finished band for each. With no correction for the cell's size, it has the limiting hop's top at 2.38 eV. The lowest hop that this calculation left to the potential is one of 5.59 Å, with its top at 4.25 eV.", "HSE06's barrier was sought only for the easiest path. In the semilocal functional, the easiest path takes 1.83 eV, and joining hops into one network in all three directions takes 3.15 eV, by a calculation that rests partly on structures which only the potential relaxed.", "In the supercell the potential has 2.38 eV for the saddle that limits its own easiest path, and on the same structures, with no atom moved, a second potential, PET-OMat, has 2.08 eV."]}, "run_times": {"this_property": ["HSE06 single point, 5 runs: from 7 s (6 atoms, 50 k-points) to 90 s (53 atoms, 1 k-point, charged cell) on 16 vCPUs, summing to 4.5 min.", "r²SCAN single point, 16 runs: from 6 s (6 atoms, 50 k-points) to 39 s (53 atoms, 1 k-point, charged cell) on 4 vCPUs (Intel Xeon), summing to 7.3 min.", "The learned potential PET-MAD, relaxations and nudged elastic bands for a vacancy's hops, then single points of the smaller cell in PET-OMat (53 atoms, at least 2 paths, minima and saddles relaxed again with 323 atoms): 97 s on 16 vCPUs (Intel Xeon).", "The learned potential PET-MAD, finite-difference Hessian to precondition DFT's steps, 2 runs (53 atoms): 45 to 54 s each on 4 vCPUs (AMD EPYC).", "Together these used 2.2 vCPU-hours."]}}